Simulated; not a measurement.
{"formula": "Y7ScO12", "space_group": "C2/c", "property": "large polarons", "method": {"name": "r²SCAN, by Fröhlich's model and Feynman's solution of it, from the band masses, the Born charges and the vibrations at Γ", "program": "dft", "known_error": "In our tests on six simple semiconductors and halides, the electrons' coupling lay within 20% of the value that follows from measurements in five (listed by Devreese, arXiv:cond-mat/0004497) and was half of it in CuCl (whose measured phonon we took from memory), and holes, edges of d or f bands and compounds of Pb, Bi or Po weren't tested."}, "notes": ["Masses are in electron masses, at the polar phonons' energy from each band edge, and α is the Fröhlich coupling. The model leaves out short-range forces, which can trap a carrier whatever its α.", "Here k is in the reciprocal vectors of the cell that is given.", "The remaining notes are on the crystal's structure and ground state.", "The gap in r²SCAN is typically 20 to 30% too narrow, by our tests."], "values": {"electron_frohlich_coupling": 2.06, "electron_polaron_binding_meV": 156, "electron_polaron_mass_m_e": 1.0, "hole_frohlich_coupling": null, "hole_polaron_binding_meV": null, "hole_polaron_mass_m_e": null, "mean_longitudinal_polar_phonon_meV": 74}, "structure": {"cell": {"a": 14.833, "b": 10.518, "c": 10.51, "beta": 134.84}, "sites": [["Y", "4a", 0, 0, 0], ["Y", "4e", 0, 0.2203, 0.25], ["Y", "4e", 0, 0.7117, 0.25], ["Y", "8f", 0.216, 0.2514, 0.7176], ["Y", "8f", 0.2461, 0.4981, 0.5302], ["Sc", "4b", 0, 0.5, 0], ["O", "8f", 0.0903, 0.3738, 0.4571], ["O", "8f", 0.1003, 0.1314, 0.7436], ["O", "8f", 0.1262, 0.364, 0.0338], ["O", "8f", 0.1314, 0.1403, 0.2296], ["O", "8f", 0.1356, 0.41, 0.7628], ["O", "8f", 0.1408, 0.1008, 0.5104]], "relaxed_in": "r²SCAN", "starting_structure": "an ordered model of a disordered alloy, made by putting other elements into a structure from the Materials Project or the Crystallography Open Database and relaxing it with the learned potential PET-OMat"}, "ground_state": {"method": "r²SCAN", "program": "dft", "energy_above_hull_meV_per_atom": 14, "magnetic_order": "none"}, "notes_on_the_results": {"notes": ["ε∞ is 3.82 and ε₀ is 13.5, and 1/ε∞ − 1/ε₀, as a mean over directions, is 0.188. The longitudinal polar modes that screen most lie at about 73 meV.", "Electrons, at Γ: the conductivity mass is 0.68, and α uses ⟨√m⟩² = 0.65. Summed over the polar modes, α is 2.06, and with a mean phonon of 74 meV the length √(ħ/2mω) is 8.9 Å. The polaron is bound by 156 meV, and its mass is 1.0.", "Holes, at a point near k = (0.48, 0, −0.07): the conductivity mass is 6.0, and α uses ⟨√m⟩² = 7.1, over 2 bands. Summed over the polar modes, α is 6.82, and with a mean phonon of 74 meV the length √(ħ/2mω) is 2.7 Å. The polaron is bound by 581 meV, and its mass is 110. With the band's anisotropy, the coupling adds to the polaron's mass, to first order, as α = 8.16 would in a round band. The bands' mixing, which is left out, would make the polaron heavier. By direction and band, the masses run from about 2.0 to 27 or more, so one mass stands for them only roughly. The polaron's binding and mass are unsure, since so strongly coupled a carrier may well trap itself and hop, which a large polaron's model doesn't describe. Many carriers would lie further from the edge than the band was followed, so the conductivity mass and the polaron's mass are rough. None of these numbers for the holes counts as a value, since in some directions their band turns back short of the energy at which its mass is fitted, so that the fitted masses jump from one direction to the next, and since in r²SCAN another valley, or a flat stretch of the band, lies within 0.05 eV of their edge, and the model leaves that out.", "Each band within 0.12 eV of an edge is calculated out to 0.4 Å⁻¹ from it, and interpolated smoothly between the calculated directions. The conductivity mass is from the carriers' mean squared speed in those bands, by Boltzmann's weights. Their kT is set to two fifths of the phonons' energy, so that a parabolic band's current would be carried at that energy.", "For the coupling and the range of masses, a band is taken as a parabola in each direction, which understates α and the polaron's mass where it flattens further out. Where it doesn't reach the phonons' energy, the parabola is fitted where it comes nearest to that, and is rough. In the coupling, a split-off band counts by its Boltzmann factor at 300 K, or is left out if it's over 0.04 eV away and flat in some direction. A polaron's mass is the conductivity mass times the factor that Feynman's whole solution gives for the ellipsoid that best fits its band."]}, "run_times": {"this_property": ["r²SCAN DFPT Γ-point phonons, permittivity and Born charges with their ground state (40 atoms, 24 k-points, further k-points of its own for the field's response): 7 s on one H100 GPU.", "r²SCAN single point with band energies, 4 runs (40 atoms, 24 k-points): from 9 s (bands at 1 k-point) to 51 s (bands at 197 k-points) on 16 vCPUs (AMD EPYC), summing to 2.0 min.", "Together these used 32 vCPU-minutes and 7 s of an H100."]}}